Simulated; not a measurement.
{"formula": "Cu2HgGeTeS3", "space_group": "Cm", "property": "elastic stiffness", "method": {"name": "r²SCAN, from the stresses under strains of about 1% with the atoms relaxed, at 0 K", "program": "dft", "known_error": "In our tests of r²SCAN on semiconductors and insulators without moments, the bulk modulus was typically 6% from the measured one (167 crystals), and the shear modulus 4%, mostly too high (57)."}, "notes": ["The constants are the independent ones, in Voigt's notation, with x along a and y in the plane of a and b.", "The first three moduli are a polycrystal's, as Hill's means of Reuss's and Voigt's bounds, and they give the sound speeds and the Debye temperature. The hydrostatic bulk modulus is a single crystal's, in the limit of zero pressure. The minimum conductivity is Cahill's estimate of what vibrations alone would carry in the same solid fully disordered, at high temperature, and isn't the crystal's.", "An elastically stable crystal can still have unstable vibrations.", "The values leave out spin–orbit coupling.", "The remaining notes are on the crystal's structure and ground state.", "r²SCAN puts Cu's and Ag's filled d levels too high, so such a compound's gap is typically 0.6 to 1.1 eV too narrow, and can close."], "structure": {"cell": {"a": 8.054, "b": 8.013, "c": 6.686, "beta": 125.65}, "sites": [["Cu", "4b", 0, 0.223, 0], ["Hg", "2a", 0.4894, 0, 0.4715], ["Ge", "2a", 0.9614, 0, 0.4617], ["Te", "2a", 0.3535, 0, 0.764], ["S", "2a", 0.8818, 0, 0.7364], ["S", "4b", 0.3461, 0.2755, 0.2049]], "relaxed_in": "r²SCAN", "starting_structure": "a calculated one from the Open Quantum Materials Database"}, "values": {"bulk_modulus_GPa": 67.1, "shear_modulus_GPa": 26.1, "young_modulus_GPa": 69.3, "poisson_ratio": 0.33, "elastically_stable": true, "elastic_constants_GPa": {"C11": 118, "C12": 33.7, "C13": 55.5, "C22": 104, "C23": 58.4, "C33": 87.0, "C44": 34.2, "C55": 35.9, "C66": 17.1, "C15": -1.3, "C25": -0.6, "C35": -0.2, "C46": -1.1}, "density_g_per_cm3": 5.91, "hydrostatic_bulk_modulus_GPa": 67.1, "bulk_modulus_bounds_GPa": [67.1, 67.2], "shear_modulus_bounds_GPa": [23.9, 28.2], "universal_anisotropy_index": 0.9, "bulk_over_shear_modulus": 2.57, "young_moduli_along_x_y_z_GPa": [82.7, 64.8, 41.8], "linear_compressibilities_along_x_y_z_per_TPa": [4.6, 5.31, 5.0], "longitudinal_sound_speed_km_per_s": 4.15, "transverse_sound_speed_km_per_s": 2.1, "mean_sound_speed_km_per_s": 2.36, "debye_temperature_K": 251, "minimum_lattice_thermal_conductivity_W_per_m_K": 0.59}, "ground_state": {"method": "r²SCAN", "program": "dft", "energy_above_hull_meV_per_atom": 73, "magnetic_order": "none"}, "run_times": {"this_property": ["r²SCAN relaxation in a fixed cell for the elastic constants, 9 runs (8 atoms, 1,440 k-points): from 2.7 min (5 steps) to 8.0 min (7 steps) on 16 vCPUs (AMD EPYC), summing to 43 min.", "r²SCAN single point for the elastic constants (8 atoms, 1,440 k-points): 46 s on 16 vCPUs (AMD EPYC).", "Together these used 12 vCPU-hours."]}}